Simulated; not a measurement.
{"formula": "MgPdPt2O6", "space_group": "Cmmm", "property": "point defect", "of": {"defect": "Pd vacancy"}, "method": {"name": "r²SCAN supercell at one k-point, searched from several starting structures in PBEsol, corrected for its size, and set against HSE06's band edges", "program": "VASP 6.6.1, with our DFT code for the band edges and the permittivity, and pydefect 0.10.1 for the correction"}, "notes": ["Charges from +2 to −2 were calculated, in a supercell of 80 atoms whose images lie 9.5 Å apart. There, at one mean-value k-point, away from Γ, VASP relaxed 22 defect structures with PBEsol, and then, with r²SCAN, the best at each charge that the defect held. A relaxation stops, often at its first step in the second functional, once it is predicted to gain under 4 meV more in the first or 8 meV in the second, and that gain is counted. One that runs out of steps may have up to 50 meV left. The size correction (after Kumagai and Oba) uses a static permittivity of 11.5 to 13.6 by axis.", "At a charge of 0 or above, the vacancy's holes can bond the anions around it in many ways. So further starting structures brought those anions together, or moved one towards the empty site. The most promising new structures, if any, were also relaxed in r²SCAN, and count where it finds them clearly lower. A still lower one isn't ruled out."], "caution": "Some of these results are doubtful; see the notes after them.", "values": {"host_band_gap_eV": 2.17, "stable_charges": [0, -1, -2], "transition_levels": [{"charges": "0/-1", "above_valence_band_eV": 0.31, "below_conduction_band_eV": 1.86}, {"charges": "-1/-2", "above_valence_band_eV": 0.74, "below_conduction_band_eV": 1.43}], "formation_energy_with_fermi_level_at_valence_band_top_eV": {"0": 3.4, "-1": 3.71, "-2": 4.45}, "formation_energy_with_fermi_level_in_mid_gap_eV": 2.28, "growth_for_these_energies": {"chemical_potentials_from_elements_at_0_K_eV": {"Pd": -0.09}, "in_equilibrium_with": ["solid PdO from the Materials Project", "solid PdPt₃ from Alexandria", "solid Mg₆PtO₈ from our own calculations"]}, "unpaired_electrons": {"0": 0, "-1": 1, "-2": 0}}, "structure": {"cell": {"a": 7.079, "b": 9.92, "c": 3.17}, "sites": [["Mg", "2a", 0, 0, 0], ["Pd", "2b", 0.5, 0, 0], ["Pt", "4f", 0.25, 0.25, 0.5], ["O", "4j", 0, 0.1482, 0.5], ["O", "8p", 0.2125, 0.3723, 0]], "relaxed_in": "r²SCAN", "starting_structure": "a calculated one from the Open Quantum Materials Database"}, "ground_state": {"method": "r²SCAN", "program": "our DFT code", "energy_above_hull_meV_per_atom": 0, "magnetic_order": "none"}, "notes_on_the_results": {"notes": ["Aligned by the mean electrostatic potential, HSE06's valence-band top lies 0.78 eV below r²SCAN's, and its conduction-band bottom 0.45 eV above r²SCAN's, whose gap is 0.94 eV with the supercell's settings. These values leave out spin–orbit coupling, which hardly changes the ground state's gap. Unless it is said below, a deep level stays put while those edges move, so its depth changes by that edge's shift.", "At a charge of −2, its 4 nearest O (at first 1.97 Å away) move about 0.05 Å inwards. At a charge of −1, with one unpaired electron and 56% of the atoms' spin on four O and one Pd, its 4 nearest O (at first 1.97 Å away) move about 0.05 Å inwards. At a charge of 0, its 4 nearest O (at first 1.97 Å away) move about 0.05 Å inwards.", "By these energies the crystal can't form from O₂ at 1000 K and 1 bar (−1.10 eV for O), so the growth that needs the least of that gas is taken, whether or not it is the best.", "The following capture's numbers are only for information, and aren't settled, since its level may in truth be shallow. At a charge of −1 the defect can capture an electron from the conduction-band bottom, which frees 1.43 eV. The atoms then move, by 0.7 amu^½ Å in mass-weighted distance, and give 0.12 eV to phonons, so the emission peaks at 1.31 eV. Of that relaxation, 0.06 eV is the correction for the cell's size, mostly for the ions' polarisation beyond it. The motion and its forces are only those within the cell. They relax too little within the cell for the phonons' energy to be told from noise, but by a classical estimate the band is 0.18 eV wide at half its height at 300 K. As it came, that energy is 54 meV, for a Huang–Rhys factor of 2.2, which is only for information. The two states' parabolas cross 3.7 eV up, which is the classical barrier to capture without light. Any error in HSE06's gap passes into these energies.", "The level (0/−1) lies inside r²SCAN's own valence band, and would leave the gap if it moved with that edge to HSE06's. The depth of the level (−1/−2) is nearly all the valence-band top's move to HSE06's and the size correction, so it may in truth be shallow.", "The remaining notes are on the crystal's structure and ground state.", "In our tests on compounds of Rh, Ir, Pd, Pt or Au with oxygen or a halogen, so narrow a gap in r²SCAN was typically 45 to 65% narrower than HSE06's, which may itself be too wide."], "on_the_method": {"known_error": "This sort of defect wasn't checked systematically, but donors' levels deeper than 0.1 eV were 0.4 eV from measured ones on average, and anion vacancies' 0.6 eV; formation energies were 0.5 eV off for Schottky and Frenkel pairs, nearly all in halides, and a like calculation of neutral oxygen vacancies was 0.8 eV off."}}, "run_times": {"this_property": ["Our DFT code, r²SCAN single point (10 atoms, 105 k-points): 7 s on 4 vCPUs (AMD EPYC).", "Our DFT code, HSE06 single point with band energies (10 atoms, 150 k-points, bands at 5 k-points): 94 s on 16 vCPUs (AMD EPYC).", "Our DFT code, r²SCAN single point with band energies (10 atoms, 150 k-points, bands at 4 k-points): 8 s on 4 vCPUs (AMD EPYC).", "Our DFT code, r²SCAN DFPT Γ-point phonons, permittivity and Born charges with their ground state (10 atoms, 240 k-points, further k-points of its own for the field's response): 43 s on 16 vCPUs (AMD EPYC).", "pydefect, finite-size charge corrections, 30 runs: 2 to 5 s each on 4 vCPUs, summing to 73 s.", "Its runs, timed or not, include those on the perfect crystal, and any on an element, but not those behind its hull of competing phases."]}}